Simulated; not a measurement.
{"formula": "KAgSn2Cl6", "space_group": "P1", "property": "orbital make-up of the electronic states", "method": {"name": "r²SCAN+rVV10, with Löwdin's projections of the states", "program": "our DFT code", "known_error": "In our tests on 61 crystals, our DFT code and VASP agreed within 0.05 eV on a centre and 1 point on a share nine times in ten, but another choice of orbitals often changes a share by 10 to 60% of itself, and typically moves a centre by 0.1 eV, or by 0.3 for an early metal's d and 0.7 for a metal's p."}, "notes": ["Our DFT code projects the states on free atoms' orbitals, made orthogonal by Löwdin's method, and our own script averages over energy, so counts and shares are approximate.", "A shell's centre is the mean energy of the middle 80% of its filled states, over all its element's atoms, and its marks are the means around their 10% and 90% points. Its count includes its share of the bonds, so a formally empty shell has one too.", "Energies are from the valence-band top, and states are counted down to −12 eV, or −17 for K 3p, Sn 5s, Sn 5p and Cl 3p. A shell may have gaps between its marks, so its centre is a mean and needn't be a level. Weight in a distant band can pull a mark far out, and the centre too.", "The shares of the highest filled and the lowest empty state are means over any states that are degenerate with them. Those within 0.3 eV can differ, since a flatter band nearby can outweigh that state.", "The rest of the states lies in shells that aren't named, such as most elements' outer s, or in no orbital, as between the atoms. Most metals' empty p shells aren't projected on, so their neighbours' counts and shares take in part of that weight.", "These states are calculated without spin–orbit coupling, which would split Sn 5p.", "The remaining notes are on the crystal's structure and ground state.", "r²SCAN+rVV10 puts Cu's and Ag's filled d levels too high, so such a compound's gap is typically 1 to 2 eV too narrow, and can close."], "caution": "The crystal's structure or ground state is in some doubt; see the notes after the results.", "structure": {"cell": {"a": 6.336, "b": 8.142, "c": 6.573, "alpha": 91.6, "beta": 109.6, "gamma": 117.46}, "sites": [["K", "1a", 0, 0, 0], ["Ag", "1a", 0.0768, 0.5093, 0.5968], ["Sn", "1a", 0.4852, 0.2328, 0.6686], ["Sn", "1a", 0.4738, 0.702, 0.2488], ["Cl", "1a", 0.1861, 0.786, 0.3762], ["Cl", "1a", 0.4057, 0.8831, 0.9488], ["Cl", "1a", 0.5785, 0.575, 0.7708], ["Cl", "1a", 0.5709, 0.3189, 0.3217], ["Cl", "1a", 1.0578, 0.4049, 0.9869], ["Cl", "1a", 0.9989, 0.1332, 0.4912]], "relaxed_in": "r²SCAN+rVV10", "starting_structure": "a calculated one from the Alexandria database"}, "values": {"filled_shells": {"K 3p": {"electrons_per_atom": 6.0, "centre_eV": -12.74, "lower_mark_eV": -12.8, "upper_mark_eV": -12.7}, "Ag 4d": {"electrons_per_atom": 9.9, "centre_eV": -1.91, "lower_mark_eV": -3.4, "upper_mark_eV": -0.7}, "Sn 5s": {"electrons_per_atom": 1.9, "centre_eV": -4.6, "lower_mark_eV": -8.4, "upper_mark_eV": -0.4}, "Sn 5p": {"electrons_per_atom": 1.5, "centre_eV": null, "lower_mark_eV": null, "upper_mark_eV": -0.8}, "Cl 3p": {"electrons_per_atom": 5.5, "centre_eV": -2.67, "lower_mark_eV": -4.4, "upper_mark_eV": -1.0}}, "shares_within_0.3_eV_of_the_valence_band_top_percent": {"Cl 3p": 52, "Sn 5s": 30, "Sn 5p": 11, "Ag 4d": 6, "the rest": 1}, "shares_within_0.3_eV_of_the_conduction_band_bottom_percent": {"Sn 5p": 72, "Cl 3p": 12, "the rest": 15}, "shares_of_the_highest_filled_state_percent": {"Cl 3p": 52, "Sn 5s": 34, "Sn 5p": 11, "Ag 4d": 2, "the rest": 1}, "shares_of_the_lowest_empty_state_percent": {"Sn 5p": 74, "Cl 3p": 11, "the rest": 15}}, "ground_state": {"method": "r²SCAN+rVV10", "program": "our DFT code", "energy_above_hull_meV_per_atom": 55, "magnetic_order": "none"}, "notes_on_the_results": {"notes": ["Part of Sn 5p lies far down, among the s bands, which pull its lower mark down to −15.0 eV, and can pull its centre too, which comes out at −4.64 eV, so neither is given as a value.", "The highest energy at which K 3p holds most of the states is −12.66 eV, and the next band begins 5.75 eV above that.", "The remaining notes are on the crystal's structure and ground state.", "The crystal's relaxation moved far from the starting structure."]}, "run_times": {"this_property": ["Our DFT code, r²SCAN+rVV10 single point with density of states (10 atoms, 80 k-points, 720-point k-mesh for the density of states): 75 s on 16 vCPUs (Intel Xeon)."]}}